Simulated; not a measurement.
{"formula": "ZnMn3O7·3H2O", "space_group": "R-3", "property": "band gap", "method": {"name": "HSE06, without phonons or spin–orbit coupling", "program": "dft", "known_error": "In our tests on 44 magnetic insulators of 3d metals, HSE06 missed the measured gap, mostly an edge of absorption, by 0.7 eV on average, and was usually too wide."}, "notes": ["The least direct gap is taken within one spin.", "HSE06's band edges were sought on its k-mesh, at points where the ground state's bands lie at or near their edges, and where its own levels pointed to a narrower gap. So a place that symmetry doesn't fix is usually taken from those bands, and is only rough.", "Excitations within a partly filled d shell can absorb light far below this gap.", "Coordinates of k are in the reciprocal axes of the conventional cell.", "The remaining notes are on the crystal's structure and ground state.", "r²SCAN+U+rVV10 can choose the wrong magnetic order, or give one to a crystal that really has none."], "caution": "The crystal's structure or ground state is in some doubt; see the notes after the results.", "structure": {"cell": {"a": 7.527, "c": 20.405}, "sites": [["Zn", "6c", 0, 0, 0.1015], ["Mn", "18f", 0.0514, 0.2435, 0.666], ["O", "6c", 0, 0, 0.2871], ["O", "18f", 0.0445, 0.2389, 0.3812], ["O", "18f", 0.0544, 0.2595, 0.9488], ["O", "18f", 0.0647, 0.2493, 0.1649], ["H", "18f", 0.0221, 0.7121, 0.5215], ["H", "18f", 0.0032, 0.7739, 0.7925]], "relaxed_in": "r²SCAN+U+rVV10 (U = 1.7 eV on Mn)", "starting_structure": "a measured one from the Crystallography Open Database"}, "values": {"band_gap_eV": 3.65, "gap_type": "indirect", "valence_top_at": "zone-boundary point k = (0, 0.5, 1)", "conduction_bottom_at": "near k = (0.45, −0.28, 0.26)", "least_direct_gap_eV": 3.69, "least_direct_gap_at": "near k = (0.49, −0.37, 0.87)", "sizes_of_the_largest_moments_within_atomic_spheres_μB": {"Mn": 2.62}}, "ground_state": {"method": "r²SCAN+U+rVV10", "program": "dft", "energy_above_hull_meV_per_atom": 0, "band_gap_eV": 2.31, "magnetic_order": "ferromagnetic", "kind_of_order_is_decided_in_this_method": false}, "notes_on_the_results": {"notes": ["At their nearest, the two edges' k-points lie 0.30 Å⁻¹ apart.", "Both edges belong to the majority spin.", "The remaining notes are on the crystal's structure and ground state.", "The magnetic order is undecided, since the lowest states are too close to rank with confidence.", "The gap depends on the order: in r²SCAN+U+rVV10 and on the same k-points, another state, with opposed spins and no net moment, has a gap that is 0.07 eV wider."]}, "run_times": {"this_property": ["HSE06 single point with band energies (40 atoms, 25 k-points, bands at 5 k-points, spin-polarised): 97 s on 16 vCPUs (AMD EPYC)."]}}